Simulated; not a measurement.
{"formula": "La2Co3", "space_group": "Cmce", "property": "relaxed structure and formation energy", "method": {"name": "r²SCAN", "program": "dft", "known_error": "On magnetic metals in our tests, it missed measured formation enthalpies by 0.08 eV per atom and volumes by 2% on average."}, "notes": ["A learned potential took the relaxation's first steps, and DFT finished it. No distortion of lower symmetry was looked for, except any that an order of spins or orbitals brings, so the crystal may be unstable against one.", "The hull is built from a list of measured and predicted phases of these elements, in the same method. Most of those were relaxed by a learned potential and then loosely by DFT, which in a few left the potential's cell as it was.", "In our tests the cohesive energies of 22 transition metals missed by 0.4 eV per atom on average, and a compound carries its elements' errors in proportion.", "The states at the Fermi level are averaged over about 0.1 eV.", "A label such as Co1 counts that element's sites, in the structure's order.", "The formation energy is relative to double hcp La and ferromagnetic fcc Co (lower in r²SCAN than its usual form).", "Our list of phases has no other structure of this formula, so none was compared.", "r²SCAN puts the magnetic metals Cr, Fe and Co too low in energy beside many of their compounds, so one that has been made can seem unstable, most of all where that element is among its competing phases. In our tests, the formation energies of CoSb, Co₂P, Zr₂Co, HfCo₂, FeGe, FeSi and Cr₃Si lay about 0.1 to 0.2 eV per atom above measured ones, but those of Pt's alloys with Cr or Fe (CrPt₃, FePt, FePt₃ and Fe₃Pt) lay about as far below.", "r²SCAN can give a metal moments that are too large, or that the real one lacks, and can choose the wrong order."], "structure": {"cell": {"a": 4.804, "b": 10.465, "c": 7.946}, "sites": [["La", "8f", 0, 0.1569, 0.4118], ["Co", "4a", 0, 0, 0], ["Co", "8e", 0.25, 0.4317, 0.25]], "relaxed_in": "r²SCAN", "before_relaxation": {"source": "a measured one from the Crystallography Open Database", "space_group": "Cmce", "cell": {"a": 4.853, "b": 10.35, "c": 7.801}, "sites": [["La", "8f", 0, 0.154, 0.407], ["Co", "4a", 0, 0, 0], ["Co", "8e", 0.25, 0.412, 0.25]]}}, "values": {"formation_energy_eV_per_atom": -0.019, "energy_above_hull_meV_per_atom": 21, "cohesive_energy_eV_per_atom": 4.43, "band_gap_eV": 0.0, "states_at_fermi_level_per_eV_per_atom": 0.69, "unenhanced_sommerfeld_coefficient_mJ_per_K2_per_mol_of_atoms": 1.62, "density_g_per_cm3": 7.56, "volume_Å3_per_atom": 19.98, "magnetic_order": "antiferromagnetic", "kind_of_order_is_decided_in_this_method": true, "net_moment_μB_per_formula_unit": 0.0, "dimensions_of_bonding": 3, "is_polar": false, "nearest_neighbours_Å": {"Co–Co": 2.4, "La–Co": 2.94}, "neighbours": {"La": "10 Co at 2.94 to 3.66 Å and 5 La (2 at 3.40, 2 at 3.52 and 1 at 3.57 Å)", "Co1": "4 Co at 2.43 Å and 8 La (4 at 2.99 and 4 at 3.66 Å)", "Co2": "4 Co (2 at 2.40 and 2 at 2.43 Å) and 6 La (2 at 2.94, 2 at 3.09 and 2 at 3.37 Å)"}, "lowest_mixture_of_other_formulas": [{"formula": "LaCo3", "space_group": "R-3m", "share_of_atoms": 0.727, "formation_energy_eV_per_atom": -0.036, "structure_is_from": "Alexandria"}, {"formula": "La4Co", "space_group": "I4_1/amd", "share_of_atoms": 0.273, "formation_energy_eV_per_atom": -0.05, "structure_is_from": "Alexandria"}], "energy_above_that_mixture_meV_per_atom": 21}, "measured": ["Measured at an unlisted temperature: a = 4.853 Å, b = 10.350 Å and c = 7.801 Å (Physica B and C (Netherland) 130, 376, 1985; COD 1524411). The relaxed volume is 1.9% larger. In the measured cell, the relaxed fractional coordinates put every atom within 0.21 Å of its measured place.", "Measured: volume 19.59 Å³/atom (diffraction)."], "notes_on_the_results": {"notes": ["The relaxed crystal is itself among the listed phases, one from the Materials Project, and the Materials Project or the COD lists a sample in its space group."]}, "run_times": {"relaxation_and_ground_state": ["r²SCAN single point, 6 runs (10 atoms): from 15 s (240 k-points, light settings) to 1.7 min (240 k-points, spin-polarised, light settings) on 4 vCPUs (AMD EPYC), summing to 5.4 min.", "r²SCAN single point, 18 runs (spin-polarised): from 22 s to 5.4 min (both of those: 10 atoms, 240 k-points, light settings) on 16 vCPUs, summing to 24 min.", "r²SCAN relaxation, 2 runs (spin-polarised): 1.7 min (20 atoms, 96 k-points, 7 steps) and 3.0 min (10 atoms, 240 k-points, 9 steps) on 16 vCPUs.", "r²SCAN relaxation (20 atoms, 96 k-points, spin-polarised, 7 steps): 9.7 min on 32 vCPUs (Intel Xeon).", "r²SCAN relaxation, with its SCF unconverged (20 atoms, 96 k-points, spin-polarised): 81 s on 16 vCPUs (AMD EPYC).", "r²SCAN single point with band energies (20 atoms, 240 k-points, bands at 135 k-points, spin-polarised): 2.7 min on 16 vCPUs (Intel Xeon).", "Together these used 14 vCPU-hours."]}}